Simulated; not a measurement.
{"formula": "OsGa3", "space_group": "P4_2/mnm", "property": "Bader charges", "method": {"name": "r²SCAN, with Bader's analysis of the density", "program": "our DFT code", "known_error": "In our tests on over 100 crystals, our DFT code's and VASP's mean charges of an element differed by 0.01 e in the median, and by about 0.3 e at most, in perchlorates, where our DFT code's match a calculation with all the electrons."}, "notes": ["A Bader charge is not an oxidation state: in a salt it's usually smaller, and in an alloy it also counts how the atoms share the space.", "Our own script averages the atoms' charges, and gives any maximum of the density on a bond between two like atoms of a non-metal or metalloid to those atoms.", "The values leave out spin–orbit coupling.", "The remaining notes are on the crystal's structure and ground state.", "In an intermetallic compound, boride, carbide or silicide of a transition metal, the gap in r²SCAN can be too wide as well as too narrow."], "structure": {"cell": {"a": 6.483, "c": 6.788}, "sites": [["Os", "4f", 0.161, 0.161, 0], ["Ga", "4c", 0, 0.5, 0], ["Ga", "8j", 0.3456, 0.3456, 0.266]], "relaxed_in": "r²SCAN", "starting_structure": "a calculated one from the Materials Project"}, "values": {"mean_charges_e": {"Os": -1.18, "Ga": 0.39}, "mean_basin_volumes_Å3": {"Os": 21.5, "Ga": 16.6}}, "ground_state": {"method": "r²SCAN", "program": "our DFT code", "energy_above_hull_meV_per_atom": 0, "magnetic_order": "none"}, "run_times": {"this_property": ["Our DFT code, r²SCAN single point with Bader charges (16 atoms, 128 k-points): 59 s on 4 vCPUs (AMD EPYC)."]}}